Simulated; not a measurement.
{"formula": "CuMnSbO6", "space_group": "P4_2nm", "property": "refractive index and optical absorption", "method": {"name": "r²SCAN+U by independent particles, moved to HSE06's gap, without excitons, local fields, phonons or spin–orbit coupling", "program": "dft", "known_error": "We have no test on magnets, and in our tests on 54 other crystals with direct gaps over 1.2 eV, it missed the refractive index measured below the gap by 3% on average."}, "notes": ["The onsets share the error of HSE06's gap. In our tests on 44 magnetic insulators of 3d metals, HSE06 missed the measured gap, mostly an edge of absorption, by 0.7 eV on average, and was usually too wide.", "The remaining notes are on the crystal's structure and ground state.", "r²SCAN binds monovalent Cu in oxides too weakly against divalent Cu and the metal, by about 0.1 eV for each Cu atom in our test against measurement. So it makes Cu₂O unstable against CuO and Cu, though the real one is stable.", "r²SCAN+U can choose the wrong magnetic order, or give one to a crystal that really has none."], "caution": "Some of these results are doubtful; see the notes after them.", "structure": {"cell": {"a": 4.517, "c": 8.99}, "sites": [["Cu", "2a", 0, 0, 0], ["Mn", "2a", 0, 0, 0.3321], ["Sb", "2a", 0, 0, 0.6675], ["O", "4c", 0.1892, 0.1892, 0.1715], ["O", "4c", 0.1921, 0.1921, 0.4951], ["O", "4c", 0.2012, 0.2012, 0.8336]], "relaxed_in": "r²SCAN+U (U = 1.7 eV on Mn)", "starting_structure": "a calculated one from the Alexandria database"}, "values": {"refractive_index_at_long_wavelengths": 2.7, "electronic_permittivity": 7.31, "refractive_index_at_589_nm": 3.4, "refractive_index_at_589_nm_by_polarisation": {"across c": 3.47, "along c": 3.27}, "birefringence_at_long_wavelengths": 0.082, "birefringence_at_589_nm": 0.239, "abbe_number": null, "onset_of_direct_absorption_at_1_per_μm_eV": 2.15, "onset_above_band_gap_eV": 0.35, "onset_of_direct_absorption_at_10_per_μm_eV": 2.28, "direct_absorption_at_589_nm_per_μm": 0.34, "efficiency_of_an_ideal_solar_cell_0.5_μm_thick_by_direct_absorption_percent": 16.4}, "ground_state": {"method": "r²SCAN+U", "program": "dft", "energy_above_hull_meV_per_atom": 22, "magnetic_order": "antiferromagnetic"}, "notes_on_the_results": {"notes": ["Every transition is moved up by 1.22 eV, which makes the least direct gap 2.01 eV, as in HSE06. The band gap in HSE06 is 1.80 eV, and without phonons nothing is absorbed between the two.", "The transition across r²SCAN+U's least direct gap is forbidden or nearly so: its Kane energy 2|p|²/m is under 0.01 eV. No transition at that point up to 3.0 eV higher has a mean Kane energy of 1 eV.", "The polarisations' onsets lie close together: their spread, from where one reaches 1 per μm to where all do, is 0.05 eV.", "Up to 9 eV, the mean ε₂, smoothed, has peaks of 9.1 at 2.8 eV and 7.7 at 4.9 eV.", "Light of 589 nm lies above the direct gap, so the index there is the real part of a complex one, which we haven't tested and which can change fast with the wavelength. The mean index rises by 0.3878 from 656 to 486 nm, for an Abbe number of 6.2, which doesn't count, since the crystal absorbs at or near those wavelengths.", "Sunlight (AM1.5G) offers 19.6 mA/cm² above the band gap of 1.80 eV, of which a film 500 nm thick on a mirror, with no reflection at its front, absorbs 12.0 by direct transitions. With only the radiative loss of a perfect absorber with that gap, a film's efficiency would be 16.4%. That is as uncertain as the absorption near the edge.", "The shift exceeds the gap that it corrects, so the strength of the absorption near the edge is uncertain. Where that absorption is strong, the index is uncertain too, even at long wavelengths. In a magnet one shift for all transitions is crude, and those within an ion's own shell, which colour many such crystals, are missing. Its magnetic order, with its orbitals, has less symmetry than the given structure, and so adds to any difference between polarisations. Domains, or warmth, would average that part out. If p, d or f levels of Sb form a band edge, spin–orbit coupling mixes them, which can brighten a weak or forbidden transition, though not one that parity forbids.", "The order of its spins splits polarisations that the given structure makes alike, so the spread of the onsets is unsure, and the birefringence may owe something to that order.", "The remaining notes are on the crystal's structure and ground state.", "In its magnetic order, a distortion shifts atoms by up to 0.02 Å, which is averaged out in the structure that is given.", "The crystal has moments on Cu, which has no U, and in our tests on such compounds the gap in r²SCAN+U was typically a third of HSE06's."]}, "run_times": {"this_property": ["HSE06 single point with band energies (36 atoms, 30 k-points, bands at 9 k-points, spin-polarised): 2.8 min on 32 vCPUs (AMD EPYC).", "r²SCAN+U single point with independent-particle optics, 2 runs (36 atoms, 112 k-points, spin-polarised): 1.8 min (1 k-point for the optics, 64 empty bands) and 62 min (109 empty bands) on 16 vCPUs (AMD EPYC).", "Together these used 19 vCPU-hours."]}}